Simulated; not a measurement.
{"formula": "SrYAgS3", "space_group": "Cmcm", "property": "phonon spectrum", "method": {"name": "harmonic phonons by finite displacements in r²SCAN", "program": "Our DFT code for the forces and phonopy 4.13 for the interpolation, with our own scripts for the force constants and sums", "known_error": "In our tests of r²SCAN, 11 of 136 crystals with a measured structure had an imaginary mode, and in 7 crystals whose lowest mode was at 20i to 73i cm⁻¹, VASP's lay within 9 cm⁻¹ of it."}, "notes": ["The force constants are from frozen waves at 6 distinct wavevectors, on a superlattice that is at least 8 Å across.", "The LO–TO splitting is from Born charges and ε∞ found by perturbation theory in our DFT code with r²SCAN.", "The optical frequencies at Γ are without the shift of the longitudinal modes.", "The zone's boundary is listed only where a wave doubles the cell.", "The dispersion's lines are in the reciprocal axes of the conventional cell, and run from Γ up to the wave that doubles the primitive cell. A point with * is interpolated, which is least sure for the lowest branches, and can make a real mode imaginary. At ζ = 0 the longitudinal modes have their shift for that direction. On a superlattice under 10 Å across, a low mode with * can be off by half or more, as one was in our test of HfVGe.", "A negative frequency is an imaginary one.", "Wavevectors q are in the reciprocal axes of the conventional cell. After ≡ comes the shortest equivalent one.", "The remaining notes are on the crystal's structure and ground state.", "r²SCAN puts Cu's and Ag's filled d levels too high, so such a compound's gap is typically 0.6 to 1.1 eV too narrow, and can close."], "caution": "Some of these results are doubtful; see the notes after them.", "values": {"has_imaginary_modes": true, "most_imaginary_frequency_cm-1": -20, "most_imaginary_at": "q = (1, 0, 0) ≡ (0, 1, 0)", "highest_frequency_cm-1": 305, "optical_frequencies_at_gamma_cm-1": [46, 57, 58, 72, 78, 78, 87, 93, 94, 97, 97, 112, 120, 133, 156, 163, 168, 178, 182, 185, 196, 209, 233, 236, 245, 253, 261, 262, 263, 266, 281, 282, 296], "highest_longitudinal_frequency_at_gamma_cm-1": 303, "frequencies_at_zone_boundary_cm-1": {"q = (1, 0, 0) ≡ (0, 1, 0)": [-20, 50, 51, 52, 61, 67, 74, 77, 82, 83, 89, 92, 94, 103, 109, 115, 132, 168, 169, 171, 176, 179, 182, 193, 210, 224, 239, 243, 252, 262, 264, 268, 283, 289, 297, 304], "q = (0, 0, 1/2)": [22, 22, 38, 38, 61, 61, 77, 77, 78, 78, 95, 95, 101, 101, 126, 126, 132, 132, 165, 165, 184, 184, 204, 204, 233, 233, 251, 251, 260, 260, 262, 262, 282, 282, 291, 291], "q = (1/2, 1/2, 0)": [40, 43, 65, 66, 72, 78, 78, 82, 92, 94, 104, 109, 118, 125, 137, 157, 160, 169, 180, 182, 191, 197, 198, 198, 207, 223, 236, 255, 258, 263, 265, 266, 268, 272, 303, 305], "q = (1, 0, 1/2) ≡ (0, 1, 1/2)": [42, 42, 57, 57, 68, 68, 73, 73, 79, 79, 91, 91, 104, 104, 107, 107, 140, 140, 170, 170, 178, 178, 200, 200, 216, 216, 242, 242, 261, 261, 263, 263, 291, 291, 296, 296], "q = (1/2, 1/2, 1/2)": [43, 43, 65, 65, 74, 74, 80, 80, 96, 96, 105, 105, 125, 125, 143, 143, 165, 165, 183, 183, 193, 193, 202, 202, 213, 213, 244, 244, 261, 261, 266, 266, 270, 270, 304, 304]}, "dispersion_cm-1": {"(ζ, 0, 0)": {"ζ = 0": [0, 0, 0, 46, 57, 58, 72, 78, 78, 87, 93, 94, 97, 98, 112, 120, 133, 156, 163, 178, 182, 185, 196, 209, 233, 236, 240, 245, 253, 261, 262, 266, 281, 283, 296, 303], "ζ = 1/2*": [39, 43, 65, 69, 69, 76, 78, 82, 92, 94, 104, 108, 118, 129, 131, 160, 163, 166, 179, 183, 190, 196, 197, 202, 207, 220, 236, 255, 257, 263, 264, 265, 270, 273, 304, 305], "ζ = 1": [-20, 50, 51, 52, 61, 67, 74, 77, 82, 83, 89, 92, 94, 103, 109, 115, 132, 168, 169, 171, 176, 179, 182, 193, 210, 224, 239, 243, 252, 262, 264, 268, 283, 289, 297, 304]}, "(0, ζ, 0)": {"ζ = 0": [0, 0, 0, 46, 57, 58, 72, 77, 78, 87, 93, 94, 97, 97, 112, 120, 156, 160, 163, 168, 178, 182, 185, 196, 209, 233, 245, 253, 259, 261, 263, 266, 280, 281, 296, 303], "ζ = 1/2*": [4, 34, 48, 52, 59, 59, 61, 78, 81, 84, 90, 93, 95, 106, 109, 113, 149, 164, 165, 169, 180, 180, 183, 194, 209, 227, 242, 247, 256, 261, 263, 267, 282, 285, 297, 304], "ζ = 1": [-20, 50, 51, 52, 61, 67, 74, 77, 82, 83, 89, 92, 94, 103, 109, 115, 132, 168, 169, 171, 176, 179, 182, 193, 210, 224, 239, 243, 252, 262, 264, 268, 283, 289, 297, 304]}, "(0, 0, ζ)": {"ζ = 0": [0, 0, 0, 52, 57, 58, 72, 77, 78, 87, 93, 94, 97, 110, 112, 120, 133, 156, 163, 168, 182, 185, 196, 209, 233, 236, 245, 253, 261, 261, 262, 263, 281, 282, 283, 296], "ζ = 1/4*": [6, 20, 33, 44, 52, 66, 69, 78, 78, 85, 94, 96, 97, 107, 115, 124, 132, 147, 164, 167, 183, 185, 199, 208, 232, 235, 246, 254, 259, 261, 261, 263, 281, 282, 285, 295], "ζ = 1/2": [22, 22, 38, 38, 61, 61, 77, 77, 78, 78, 95, 95, 101, 101, 126, 126, 132, 132, 165, 165, 184, 184, 204, 204, 233, 233, 251, 251, 260, 260, 262, 262, 282, 282, 291, 291]}}, "density_of_states": {"bin_width_cm-1": 20, "percent_of_modes": [0, 2, 7, 12, 9, 9, 6, 4, 5, 11, 7, 3, 8, 10, 6, 2], "percent_imaginary": "<0.1"}, "mean_frequency_cm-1": null, "zero_point_energy_meV_per_atom": null, "vibrational_entropy_J_per_K_mol_atoms": null, "isochoric_heat_capacity_J_per_K_mol_atoms": null}, "structure": {"cell": {"a": 4.043, "b": 13.286, "c": 10.312}, "sites": [["Ag", "4c", 0, 0.4731, 0.25], ["Sr", "4c", 0, 0.7509, 0.25], ["Y", "4a", 0, 0, 0], ["S", "4c", 0, 0.0874, 0.25], ["S", "8f", 0, 0.3619, 0.0562]], "relaxed_in": "r²SCAN", "starting_structure": "a calculated one from the Open Quantum Materials Database"}, "ground_state": {"method": "r²SCAN", "program": "our DFT code", "energy_above_hull_meV_per_atom": 29, "magnetic_order": "none"}, "notes_on_the_results": {"notes": ["There are imaginary modes at 1 of the 6 wavevectors that were calculated. The lowest calculated mode is 20i cm⁻¹ at the zone-boundary point q = (1, 0, 0) ≡ (0, 1, 0). It has 37% of its kinetic energy on Sr, 23% on S, 23% on Y and 18% on Ag, and moves the atoms mostly along c. Sr moves furthest. So the crystal would probably distort at 0 K, unless zero-point motion prevents it. Heat can make such a structure stable, which harmonic phonons can't show.", "The sums over the modes don't count as values, since they need every mode to be real. With every imaginary mode taken as a real one of the same size, the sums over the zone give a mean frequency of 164 cm⁻¹, a zero-point energy of 30.6 meV per atom, and at 298 K an entropy of 35.4 and a heat capacity of 23.4 J/(K·mol of atoms).", "The remaining notes are on the crystal's structure and ground state.", "Another structure of this formula, one from OQMD in space group C2/m, lies 26 meV per atom below the crystal."]}, "run_times": {"this_property": ["Our DFT code, r²SCAN single point (12 atoms, 96 k-points): 17 s on 4 vCPUs (Intel Xeon).", "Our DFT code, r²SCAN single point, 56 runs: from 11 s (12 atoms, 96 k-points) to 49 s (24 atoms, 48 k-points) on 16 vCPUs (Intel Xeon), summing to 25 min.", "Our DFT code, r²SCAN DFPT permittivity and Born charges with their ground state (12 atoms, 81 k-points, further k-points of its own for the field's response): 43 s on 16 vCPUs (Intel Xeon).", "phonopy, phonon spectrum and thermal properties from given force constants (12 atoms): 3 s on 4 vCPUs (AMD EPYC).", "phonopy, phonon density of states from given force constants (12 atoms): 2 s on 4 vCPUs (AMD EPYC).", "phonopy, phonon dispersion from given force constants (12 atoms): 2 s on 4 vCPUs (AMD EPYC).", "Together these used 7.0 vCPU-hours."]}}